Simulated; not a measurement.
{"formula": "MnNi4Pt", "space_group": "Cmmm", "property": "magnetic ground state among collinear orders", "method": {"name": "r²SCAN", "program": "dft", "known_error": "On metals of V to Ni other than oxides and halides in our tests, it told rightly whether a magnet has a net moment or is an antiferromagnet in 82 of 96, made strong magnets' net moments 14% too large on average, and gave moments to 13 of 22 that have no magnetic order. Its competing phases and elements may have used any of our builds. Put on one zero, their energies agreed within 0.13 meV per atom in nine of ten, but about one magnetic run in fifty ended in another state."}, "notes": ["The moments are spins alone, and a site's is that within a sphere whose radius is about 0.4 of its atom's shortest bond.", "A label such as Ni1 counts that element's sites, in the structure's order.", "The values with spin–orbit coupling rest on a further run, with no atom moved and the spins started along c. All the others leave it out.", "Moments that are too large can reverse the polarisation's sign, as they do in iron.", "In our tests r²SCAN made most magnetic metals' net moments too large, a few by over half. A weak moment can be several times too large, and even a large one may not be real."], "caution": "Some of these results are doubtful; see the notes after them.", "structure": {"cell": {"a": 3.64, "b": 10.742, "c": 3.654}, "sites": [["Mn", "2a", 0, 0, 0], ["Ni", "4i", 0, 0.3275, 0], ["Ni", "4j", 0, 0.1745, 0.5], ["Pt", "2c", 0.5, 0, 0.5]], "relaxed_in": "r²SCAN", "starting_structure": "a calculated one from the Alexandria database"}, "values": {"magnetic_order": "ferromagnetic", "kind_of_order_is_decided_in_this_method": true, "net_moment_μB_per_formula_unit": 6.96, "magnetisation_T": 1.14, "site_moments_μB": {"Mn": 3.71, "Ni1": 0.82, "Ni2": 0.79, "Pt": 0.32}, "spin_polarisation_at_fermi_level_percent": -48, "with_spin_orbit": {"sizes_of_spin_moments_μB": {"Mn": 3.72, "Ni": 0.84, "Pt": 0.33}, "net_spin_moment_μB_per_formula_unit": 7.11}, "without_it_on_the_same_k_points": {"sizes_of_spin_moments_μB": {"Mn": 3.73, "Ni": 0.84, "Pt": 0.34}, "net_spin_moment_μB_per_formula_unit": 7.16}, "list_of_orders": [{"order": "parallel spins", "energy_meV_per_magnetic_atom": 0}, {"order": "spins opposed in none of the Mn–Mn pairs at 3.64 Å, none at 3.66 Å and half at 5.66 Å", "energy_meV_per_magnetic_atom": 39}, {"order": "spins opposed in none of the Mn–Mn pairs at 3.64 Å, none at 3.66 Å and all at 5.66 Å", "energy_meV_per_magnetic_atom": 73}, {"order": "spins opposed in all of the Mn–Mn pairs at 3.64 Å, all at 3.66 Å and half at 5.66 Å", "energy_meV_per_magnetic_atom": 73}]}, "ground_state": {"method": "r²SCAN", "program": "dft", "energy_above_hull_meV_per_atom": 39}, "notes_on_the_results": {"notes": ["By their coarse meshes of k-points, the list's energies can be several meV off.", "The polarisation is averaged over about 0.1 eV, and is negative since it favours the minority spin.", "This is the lowest state found from eight collinear starts. The list's distances and energies, per Mn or Ni atom, are from rougher runs with fewer k-points, on the structure relaxed from parallel spins. With the two compared states relaxed and with the full k-points, the best other state of short period (spins opposed in all of the pairs at 3.64 Å, all at 3.66 Å and half at 5.66 Å) lies 72 meV per Mn or Ni atom higher. An order that turns over less often, as with two layers up and two down, or unevenly, as with one spin in four, lies closer to parallel spins, at +39 meV per Mn or Ni atom in the rougher runs, but isn't counted as the best other state. The list leaves out further states, from +86 up."]}}